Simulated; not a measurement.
{"material": "amorphous Sn₀.₆Sr₀.₄O₁.₆ on 4H-SiC", "family": "amorphous insulators on GaN and silicon carbide", "design": {"channel": "4H-SiC", "host": "Sn", "guest": "Sr", "share": 0.4, "nitrogen": 0}, "what": "one periodic stack of amorphous Sn₀.₆Sr₀.₄O₁.₆ and 4H-SiC(0001), with two interfaces", "formula": "Sn23Sr15C120H24O73Si120", "method": "Quenched from the melt with the learned potential PET-MAD, and partly relaxed in r²SCAN with the channel's inner planes held. The barriers use this stack's line-up, HSE06 edges for the channel, and dielectric-dependent PBE0 edges for the vibrating glass. The channel is two mirrored halves, whose backs are capped with hydrogen and face each other across a gap.", "check_against_measurements": {"summary": "Barriers for holes were compared with 18 photoemission values from three groups, mostly of simple oxides on GaN. A change of insulator within one group's values was 0.63 eV off, against 1.03 eV for predicting no change, but among the metal oxides alone it was hardly better than predicting no change. Barriers for electrons failed the same check (1.6 eV off, no better than no change), and oxynitrides, the interface's own dipole and the other properties are unchecked.", "properties": {"barrier for holes": {"bar": "missed, with an error in a change of 0.63 eV, where 0.5 was allowed and predicting no change gives 1.03", "least_change_taken_as_resolved": "0.65 eV"}}, "failed": {"barrier for electrons": "an error in a change of 1.63 eV, against a bar of 0.50 and 1.60 for predicting no change"}}, "known_limit": "Against 12 measured cases on GaN and SiC, ten of this method's conduction edges were within about 0.8 eV, as often high as low. MgO's was about 3 eV too low, and that of an oxide of Al and Ti 1.5 eV too high. So a change in the barrier for electrons between insulators was no better than predicting none.", "caveats": ["By our own rule, a cell is partly crystallised if its cations' strongest Bragg peak is over half a perfect crystal's. Glassy ones have 0.15 to 0.4 of it, and some lie between.", "The hybrid's gaps of these glasses can miss those of real films by about 2 eV either way. Silica's is 9.9 eV against a measured 8.9 (Afanas'ev and Stesmans, 2000), and MgO's barriers on GaN are 2.3 eV for holes and 0.1 for electrons, against a measured 1.2 and 2.8 (Supardan and colleagues, 2019)."], "quench_ps": 13.8, "partly_crystallised": false, "strongest_bragg_peak_of_the_cations": 0.256, "barriers_ev": {"electrons": -1.9, "holes": 2.92}, "r2scan_gap_at_one_k_point_ev": 0.37, "largest_force_left_ev_angstrom": 0.243, "structure_from_learned_potential": {"lattice_angstrom": [[9.228, 5.328, 0.0], [-9.228, 5.328, 0.0], [0.0, 0.0, 45.425]], "sites_fractional": [["Si", 0.0042, 0.5044, 0.6042], ["Si", 0.1654, 0.8334, 0.6037], ["Si", 0.9961, 0.9945, 0.6053], ["Si", 0.1711, 0.3465, 0.6059], ["Si", 0.3363, 0.6714, 0.604], ["Si", 0.3333, 0.1677, 0.6059], ["Si", 0.4999, 0.5016, 0.6034], ["Si", 0.6678, 0.841, 0.6019], ["Si", 0.5011, 0.0018, 0.6023], ["Si", 0.671, 0.3358, 0.6042], ["Si", 0.8371, 0.6685, 0.6022], ["Si", 0.8359, 0.1688, 0.6049], ["C", 0.1691, 0.6692, 0.5896], ["C", 0.3328, 0.0015, 0.5903], ["C", 0.1659, 0.1705, 0.5924], ["C", 0.3352, 0.505, 0.5894], ["C", 0.4996, 0.8354, 0.5886], ["C", 0.5009, 0.3333, 0.5902], ["C", 0.6688, 0.6709, 0.5899], ["C", 0.8363, 0.0045, 0.5894], ["C", 0.6697, 0.1681, 0.5898], ["C", 0.8366, 0.5016, 0.5893], ["C", 0.002, 0.8347, 0.5888], ["C", 0.0007, 0.3356, 0.5907], ["Si", 0.1669, 0.667, 0.5482], ["Si", 0.3329, 0.0005, 0.5484], ["Si", 0.1665, 0.1678, 0.5495], ["Si", 0.3332, 0.5005, 0.5482], ["Si", 0.4994, 0.8332, 0.5476], ["Si", 0.4997, 0.3328, 0.5486], ["Si", 0.6669, 0.6673, 0.5481], ["Si", 0.8344, 0.0014, 0.5481], ["Si", 0.6676, 0.167, 0.5482], ["Si", 0.834, 0.5, 0.5481], ["Si", 0.0005, 0.8338, 0.5478], ["Si", 0.9999, 0.3333, 0.5487], ["C", 0.1667, 0.5, 0.5341], ["C", 0.3333, 0.8333, 0.5341], ["C", 0.1667, 1.0, 0.5341], ["C", 0.3333, 0.3333, 0.5341], ["C", 0.5, 0.6667, 0.5341], ["C", 0.5, 0.1667, 0.5341], ["C", 0.6667, 0.5, 0.5341], ["C", 0.8333, 0.8333, 0.5341], ["C", 0.6667, 1.0, 0.5341], ["C", 0.8333, 0.3333, 0.5341], ["C", 0.0, 0.6667, 0.5341], ["C", 0.0, 0.1667, 0.5341], ["Si", 0.1667, 0.5, 0.4924], ["Si", 0.3333, 0.8333, 0.4924], ["Si", 0.1667, 1.0, 0.4924], ["Si", 0.3333, 0.3333, 0.4924], ["Si", 0.5, 0.6667, 0.4924], ["Si", 0.5, 0.1667, 0.4924], ["Si", 0.6667, 0.5, 0.4924], ["Si", 0.8333, 0.8333, 0.4924], ["Si", 0.6667, 1.0, 0.4924], ["Si", 0.8333, 0.3333, 0.4924], ["Si", 0.0, 0.6667, 0.4924], ["Si", 0.0, 0.1667, 0.4924], ["C", 0.1667, 0.6667, 0.4785], ["C", 0.3333, 0.0, 0.4785], ["C", 0.1667, 0.1667, 0.4785], ["C", 0.3333, 0.5, 0.4785], ["C", 0.5, 0.8333, 0.4785], ["C", 0.5, 0.3333, 0.4785], ["C", 0.6667, 0.6667, 0.4785], ["C", 0.8333, 0.0, 0.4785], ["C", 0.6667, 0.1667, 0.4785], ["C", 0.8333, 0.5, 0.4785], ["C", 0.0, 0.8333, 0.4785], ["C", 0.0, 0.3333, 0.4785], ["Si", 0.1667, 0.6667, 0.437], ["Si", 0.3333, 0.0, 0.437], ["Si", 0.1667, 0.1667, 0.437], ["Si", 0.3333, 0.5, 0.437], ["Si", 0.5, 0.8333, 0.437], ["Si", 0.5, 0.3333, 0.437], ["Si", 0.6667, 0.6667, 0.437], ["Si", 0.8333, 0.0, 0.437], ["Si", 0.6667, 0.1667, 0.437], ["Si", 0.8333, 0.5, 0.437], ["Si", 0.0, 0.8333, 0.437], ["Si", 0.0, 0.3333, 0.437], ["C", 1.0, 0.5, 0.4233], ["C", 0.1667, 0.8333, 0.4233], ["C", 0.0, 0.0, 0.4233], ["C", 0.1667, 0.3333, 0.4233], ["C", 0.3333, 0.6667, 0.4233], ["C", 0.3333, 0.1667, 0.4233], ["C", 0.5, 0.5, 0.4233], ["C", 0.6667, 0.8333, 0.4233], ["C", 0.5, 1.0, 0.4233], ["C", 0.6667, 0.3333, 0.4233], ["C", 0.8333, 0.6667, 0.4233], ["C", 0.8333, 0.1667, 0.4233], ["Si", 1.0, 0.5, 0.3816], ["Si", 0.1667, 0.8333, 0.3816], ["Si", 0.0, 0.0, 0.3816], ["Si", 0.1667, 0.3333, 0.3816], ["Si", 0.3333, 0.6667, 0.3816], ["Si", 0.3333, 0.1667, 0.3816], ["Si", 0.5, 0.5, 0.3816], ["Si", 0.6667, 0.8333, 0.3816], ["Si", 0.5, 1.0, 0.3816], ["Si", 0.6667, 0.3333, 0.3816], ["Si", 0.8333, 0.6667, 0.3816], ["Si", 0.8333, 0.1667, 0.3816], ["C", 0.1667, 0.6667, 0.3677], ["C", 0.3333, 0.0, 0.3677], ["C", 0.1667, 0.1667, 0.3677], ["C", 0.3333, 0.5, 0.3677], ["C", 0.5, 0.8333, 0.3677], ["C", 0.5, 0.3333, 0.3677], ["C", 0.6667, 0.6667, 0.3677], ["C", 0.8333, 0.0, 0.3677], ["C", 0.6667, 0.1667, 0.3677], ["C", 0.8333, 0.5, 0.3677], ["C", 0.0, 0.8333, 0.3677], ["C", 0.0, 0.3333, 0.3677], ["H", 0.1667, 0.6667, 0.3441], ["H", 0.3333, 0.0, 0.3441], ["H", 0.1667, 0.1667, 0.3441], ["H", 0.3333, 0.5, 0.3441], ["H", 0.5, 0.8333, 0.3441], ["H", 0.5, 0.3333, 0.3441], ["H", 0.6667, 0.6667, 0.3441], ["H", 0.8333, 0.0, 0.3441], ["H", 0.6667, 0.1667, 0.3441], ["H", 0.8333, 0.5, 0.3441], ["H", 0.0, 0.8333, 0.3441], ["H", 0.0, 0.3333, 0.3441], ["Si", 0.9981, 0.5014, 0.0003], ["Si", 0.1615, 0.8335, 0.9987], ["Si", 0.9972, 0.0024, 0.0006], ["Si", 0.165, 0.3319, 0.9991], ["Si", 0.3297, 0.6688, 0.9974], ["Si", 0.3325, 0.1682, 0.9998], ["Si", 0.4996, 0.5048, 0.0002], ["Si", 0.6654, 0.8386, 0.9997], ["Si", 0.497, 0.9996, 0.9986], ["Si", 0.6635, 0.3354, 0.0013], ["Si", 0.8329, 0.6692, 0.0029], ["Si", 0.8318, 0.1687, 1.0], ["C", 0.1632, 0.6687, 0.0135], ["C", 0.3313, 0.9996, 0.0128], ["C", 0.1659, 0.1668, 0.0139], ["C", 0.3306, 0.5009, 0.0129], ["C", 0.498, 0.8357, 0.0133], ["C", 0.498, 0.3355, 0.0142], ["C", 0.6658, 0.6713, 0.0143], ["C", 0.8323, 0.0039, 0.0142], ["C", 0.6639, 0.1674, 0.0133], ["C", 0.8303, 0.4998, 0.0149], ["C", 0.9993, 0.8368, 0.0145], ["C", 0.9986, 0.3337, 0.0136], ["Si", 0.1665, 0.6673, 0.0548], ["Si", 0.333, 0.9993, 0.0548], ["Si", 0.1667, 0.1668, 0.0552], ["Si", 0.3326, 0.5004, 0.0546], ["Si", 0.4993, 0.8337, 0.0547], ["Si", 0.4995, 0.3337, 0.0555], ["Si", 0.666, 0.6677, 0.0555], ["Si", 0.8331, 0.0008, 0.0554], ["Si", 0.666, 0.1663, 0.0552], ["Si", 0.8329, 0.4997, 0.0559], ["Si", 0.0005, 0.8342, 0.0557], ["Si", 0.0001, 0.3334, 0.0551], ["C", 0.1667, 0.5, 0.0692], ["C", 0.3333, 0.8333, 0.0692], ["C", 0.1667, 1.0, 0.0692], ["C", 0.3333, 0.3333, 0.0692], ["C", 0.5, 0.6667, 0.0692], ["C", 0.5, 0.1667, 0.0692], ["C", 0.6667, 0.5, 0.0692], ["C", 0.8333, 0.8333, 0.0692], ["C", 0.6667, 1.0, 0.0692], ["C", 0.8333, 0.3333, 0.0692], ["C", 0.0, 0.6667, 0.0692], ["C", 0.0, 0.1667, 0.0692], ["Si", 0.1667, 0.5, 0.1109], ["Si", 0.3333, 0.8333, 0.1109], ["Si", 0.1667, 1.0, 0.1109], ["Si", 0.3333, 0.3333, 0.1109], ["Si", 0.5, 0.6667, 0.1109], ["Si", 0.5, 0.1667, 0.1109], ["Si", 0.6667, 0.5, 0.1109], ["Si", 0.8333, 0.8333, 0.1109], ["Si", 0.6667, 1.0, 0.1109], ["Si", 0.8333, 0.3333, 0.1109], ["Si", 0.0, 0.6667, 0.1109], ["Si", 0.0, 0.1667, 0.1109], ["C", 0.1667, 0.6667, 0.1247], ["C", 0.3333, 0.0, 0.1247], ["C", 0.1667, 0.1667, 0.1247], ["C", 0.3333, 0.5, 0.1247], ["C", 0.5, 0.8333, 0.1247], ["C", 0.5, 0.3333, 0.1247], ["C", 0.6667, 0.6667, 0.1247], ["C", 0.8333, 0.0, 0.1247], ["C", 0.6667, 0.1667, 0.1247], ["C", 0.8333, 0.5, 0.1247], ["C", 0.0, 0.8333, 0.1247], ["C", 0.0, 0.3333, 0.1247], ["Si", 0.1667, 0.6667, 0.1663], ["Si", 0.3333, 0.0, 0.1663], ["Si", 0.1667, 0.1667, 0.1663], ["Si", 0.3333, 0.5, 0.1663], ["Si", 0.5, 0.8333, 0.1663], ["Si", 0.5, 0.3333, 0.1663], ["Si", 0.6667, 0.6667, 0.1663], ["Si", 0.8333, 0.0, 0.1663], ["Si", 0.6667, 0.1667, 0.1663], ["Si", 0.8333, 0.5, 0.1663], ["Si", 0.0, 0.8333, 0.1663], ["Si", 0.0, 0.3333, 0.1663], ["C", 1.0, 0.5, 0.18], ["C", 0.1667, 0.8333, 0.18], ["C", 0.0, 0.0, 0.18], ["C", 0.1667, 0.3333, 0.18], ["C", 0.3333, 0.6667, 0.18], ["C", 0.3333, 0.1667, 0.18], ["C", 0.5, 0.5, 0.18], ["C", 0.6667, 0.8333, 0.18], ["C", 0.5, 1.0, 0.18], ["C", 0.6667, 0.3333, 0.18], ["C", 0.8333, 0.6667, 0.18], ["C", 0.8333, 0.1667, 0.18], ["Si", 1.0, 0.5, 0.2217], ["Si", 0.1667, 0.8333, 0.2217], ["Si", 0.0, 0.0, 0.2217], ["Si", 0.1667, 0.3333, 0.2217], ["Si", 0.3333, 0.6667, 0.2217], ["Si", 0.3333, 0.1667, 0.2217], ["Si", 0.5, 0.5, 0.2217], ["Si", 0.6667, 0.8333, 0.2217], ["Si", 0.5, 1.0, 0.2217], ["Si", 0.6667, 0.3333, 0.2217], ["Si", 0.8333, 0.6667, 0.2217], ["Si", 0.8333, 0.1667, 0.2217], ["C", 0.1667, 0.6667, 0.2356], ["C", 0.3333, 0.0, 0.2356], ["C", 0.1667, 0.1667, 0.2356], ["C", 0.3333, 0.5, 0.2356], ["C", 0.5, 0.8333, 0.2356], ["C", 0.5, 0.3333, 0.2356], ["C", 0.6667, 0.6667, 0.2356], ["C", 0.8333, 0.0, 0.2356], ["C", 0.6667, 0.1667, 0.2356], ["C", 0.8333, 0.5, 0.2356], ["C", 0.0, 0.8333, 0.2356], ["C", 0.0, 0.3333, 0.2356], ["H", 0.1667, 0.6667, 0.2592], ["H", 0.3333, 0.0, 0.2592], ["H", 0.1667, 0.1667, 0.2592], ["H", 0.3333, 0.5, 0.2592], ["H", 0.5, 0.8333, 0.2592], ["H", 0.5, 0.3333, 0.2592], ["H", 0.6667, 0.6667, 0.2592], ["H", 0.8333, 0.0, 0.2592], ["H", 0.6667, 0.1667, 0.2592], ["H", 0.8333, 0.5, 0.2592], ["H", 0.0, 0.8333, 0.2592], ["H", 0.0, 0.3333, 0.2592], ["Sr", 0.2344, 0.7799, 0.752], ["Sn", 0.5044, 0.7486, 0.8675], ["O", 0.6842, 0.338, 0.6395], ["O", 0.8462, 0.0581, 0.9062], ["O", 0.6751, 0.8549, 0.9642], ["O", 0.104, 0.4001, 0.7019], ["O", 0.0783, 0.0258, 0.9131], ["O", 0.344, 0.6856, 0.6403], ["Sr", 0.8523, 0.373, 0.6776], ["O", 0.4306, 0.4329, 0.8164], ["O", 0.8529, 0.847, 0.8554], ["Sn", 0.2098, 0.0858, 0.8771], ["O", 0.3478, 0.8046, 0.8019], ["Sr", 0.8044, 0.9669, 0.7421], ["O", 0.0062, 0.3445, 0.9156], ["O", 0.0673, 0.7408, 0.7994], ["Sn", 0.9006, 0.56, 0.8178], ["O", 0.9883, 0.8953, 0.755], ["O", 0.3443, 0.8049, 0.8665], ["O", 0.5193, 0.3692, 0.9133], ["O", 0.338, 0.1712, 0.9641], ["O", 0.7907, 0.6579, 0.8013], ["Sn", 0.0639, 0.3101, 0.7428], ["Sr", 0.2714, 0.5302, 0.8075], ["O", 0.8104, 0.5, 0.9161], ["O", 0.6015, 0.1169, 0.8015], ["O", 0.5036, 0.0123, 0.9613], ["Sn", 0.8359, 0.2273, 0.7965], ["O", 0.1591, 0.828, 0.64], ["O", 0.6197, 0.1324, 0.6924], ["Sn", 0.8507, 0.0336, 0.8609], ["O", 0.8406, 0.6709, 0.967], ["O", 0.8126, 0.4024, 0.7898], ["O", 0.6024, 0.6173, 0.8762], ["O", 0.0271, 0.1317, 0.7196], ["O", 0.11, 0.927, 0.696], ["O", 0.4858, 0.5413, 0.7055], ["O", 0.159, 0.3165, 0.9637], ["Sr", 0.2703, 0.7732, 0.9216], ["Sr", 0.5777, 0.1518, 0.7436], ["Sn", 0.1977, 0.5683, 0.6707], ["O", 0.841, 0.6651, 0.6381], ["O", 0.7877, 0.5088, 0.8549], ["Sr", 0.121, 0.1689, 0.6691], ["O", 0.6647, 0.8611, 0.6375], ["Sn", 0.6682, 0.9869, 0.9343], ["O", 0.641, 0.7085, 0.7558], ["O", 0.3305, 0.1607, 0.642], ["O", 0.5534, 0.4098, 0.7626], ["O", 0.5262, 0.8315, 0.9087], ["Sn", 0.4904, 0.7183, 0.7265], ["Sr", 0.8315, 0.6363, 0.746], ["O", 0.8338, 0.166, 0.6425], ["Sr", 0.3403, 0.9733, 0.6759], ["Sn", 0.6694, 0.5385, 0.9386], ["O", 0.204, 0.9708, 0.84], ["Sn", 0.8485, 0.3559, 0.9363], ["O", 0.3259, 0.6798, 0.9631], ["O", 0.2329, 0.2838, 0.8973], ["O", 0.3378, 0.2218, 0.7097], ["O", 0.4971, 0.5021, 0.6386], ["Sn", 0.5694, 0.911, 0.8001], ["O", 0.7799, 0.7395, 0.919], ["O", 0.3342, 0.5423, 0.7538], ["Sn", 0.4286, 0.4181, 0.8763], ["O", 0.3366, 0.5413, 0.8652], ["Sr", 0.9801, 0.9212, 0.8077], ["O", 0.3412, 0.732, 0.7029], ["Sr", 0.3787, 0.1972, 0.8014], ["O", 0.8257, 0.1693, 0.9628], ["O", 0.6562, 0.8761, 0.6984], ["O", 0.8523, 0.2203, 0.8428], ["O", 0.0654, 0.1313, 0.852], ["O", 0.9896, 0.0004, 0.9643], ["Sn", 0.9925, 0.7443, 0.67], ["O", 0.3142, 0.0292, 0.7548], ["O", 0.9865, 0.4976, 0.9649], ["O", 0.1467, 0.8382, 0.9625], ["O", 0.1767, 0.3774, 0.6416], ["O", 0.4032, 0.2393, 0.857], ["Sr", 0.5171, 0.3475, 0.6703], ["O", 0.6612, 0.339, 0.964], ["Sn", 0.3925, 0.3937, 0.7371], ["Sr", 0.6025, 0.172, 0.8632], ["O", 0.795, 0.0133, 0.7969], ["O", 0.9784, 0.9673, 0.6404], ["O", 0.513, 0.5136, 0.9647], ["O", 0.526, 0.8913, 0.7549], ["O", 0.052, 0.3443, 0.7872], ["Sn", 0.0615, 0.1944, 0.9294], ["O", 0.5028, 0.999, 0.6384], ["O", 0.8136, 0.6161, 0.6952], ["O", 0.8403, 0.2166, 0.749], ["O", 0.5415, 0.7235, 0.8173], ["O", 0.0795, 0.5725, 0.8391], ["Sn", 0.9873, 0.8398, 0.9374], ["O", 0.6364, 0.9514, 0.8517], ["O", 0.0729, 0.6369, 0.6923], ["O", 0.3536, 0.0474, 0.9028], ["O", 0.0331, 0.7685, 0.8984], ["Sn", 0.8283, 0.6791, 0.8798], ["Sr", 0.6661, 0.6898, 0.6679], ["Sn", 0.586, 0.5848, 0.7931], ["O", 0.6625, 0.1767, 0.9173], ["Sn", 0.6588, 0.0078, 0.6646], ["O", 0.0183, 0.5141, 0.6403], ["Sr", 0.0812, 0.3799, 0.8672], ["Sn", 0.2153, 0.7909, 0.8342], ["O", 0.2193, 0.2441, 0.7614], ["Sn", 0.4775, 0.1769, 0.9349], ["Sn", 0.1589, 0.0518, 0.7336]]}, "structure_after_r2scan": {"lattice_angstrom": [[9.228, 5.328, 0.0], [-9.228, 5.328, 0.0], [0.0, 0.0, 45.425]], "sites_fractional": [["Si", 0.9991, 0.5026, 0.6029], ["Si", 0.1646, 0.8309, 0.6033], ["Si", 0.9931, 0.9923, 0.6046], ["Si", 0.1694, 0.3434, 0.6057], ["Si", 0.3339, 0.6678, 0.604], ["Si", 0.3333, 0.1658, 0.6051], ["Si", 0.5022, 0.5008, 0.6038], ["Si", 0.6655, 0.8348, 0.6013], ["Si", 0.4999, 0.9983, 0.6018], ["Si", 0.6704, 0.3324, 0.6031], ["Si", 0.8385, 0.6672, 0.6014], ["Si", 0.8318, 0.1623, 0.6039], ["C", 0.1675, 0.6666, 0.5895], ["C", 0.332, 0.9992, 0.5902], ["C", 0.1648, 0.1689, 0.5926], ["C", 0.3348, 0.5021, 0.5901], ["C", 0.4976, 0.8316, 0.5886], ["C", 0.5005, 0.332, 0.5902], ["C", 0.669, 0.668, 0.5896], ["C", 0.833, 0.9999, 0.5888], ["C", 0.6676, 0.1645, 0.5892], ["C", 0.8337, 0.4992, 0.5883], ["C", 0.0026, 0.8342, 0.5884], ["C", 0.999, 0.3332, 0.5912], ["Si", 0.1669, 0.6668, 0.548], ["Si", 0.3327, 0.9998, 0.5482], ["Si", 0.1663, 0.1677, 0.5493], ["Si", 0.3332, 0.5, 0.5483], ["Si", 0.499, 0.8325, 0.5475], ["Si", 0.4998, 0.3328, 0.5485], ["Si", 0.6671, 0.6667, 0.5479], ["Si", 0.8335, 0.0003, 0.5477], ["Si", 0.6671, 0.1662, 0.5478], ["Si", 0.8334, 0.4997, 0.5475], ["Si", 0.0007, 0.8337, 0.5476], ["Si", 0.9996, 0.3328, 0.5485], ["C", 0.1667, 0.5, 0.5341], ["C", 0.3333, 0.8333, 0.5341], ["C", 0.1667, 1.0, 0.5341], ["C", 0.3333, 0.3333, 0.5341], ["C", 0.5, 0.6667, 0.5341], ["C", 0.5, 0.1667, 0.5341], ["C", 0.6667, 0.5, 0.5341], ["C", 0.8333, 0.8333, 0.5341], ["C", 0.6667, 1.0, 0.5341], ["C", 0.8333, 0.3333, 0.5341], ["C", 0.0, 0.6667, 0.5341], ["C", 0.0, 0.1667, 0.5341], ["Si", 0.1667, 0.5, 0.4924], ["Si", 0.3333, 0.8333, 0.4924], ["Si", 0.1667, 1.0, 0.4924], ["Si", 0.3333, 0.3333, 0.4924], ["Si", 0.5, 0.6667, 0.4924], ["Si", 0.5, 0.1667, 0.4924], ["Si", 0.6667, 0.5, 0.4924], ["Si", 0.8333, 0.8333, 0.4924], ["Si", 0.6667, 1.0, 0.4924], ["Si", 0.8333, 0.3333, 0.4924], ["Si", 0.0, 0.6667, 0.4924], ["Si", 0.0, 0.1667, 0.4924], ["C", 0.1667, 0.6667, 0.4785], ["C", 0.3333, 0.0, 0.4785], ["C", 0.1667, 0.1667, 0.4785], ["C", 0.3333, 0.5, 0.4785], ["C", 0.5, 0.8333, 0.4785], ["C", 0.5, 0.3333, 0.4785], ["C", 0.6667, 0.6667, 0.4785], ["C", 0.8333, 0.0, 0.4785], ["C", 0.6667, 0.1667, 0.4785], ["C", 0.8333, 0.5, 0.4785], ["C", 0.0, 0.8333, 0.4785], ["C", 0.0, 0.3333, 0.4785], ["Si", 0.1667, 0.6667, 0.437], ["Si", 0.3333, 0.0, 0.437], ["Si", 0.1667, 0.1667, 0.437], ["Si", 0.3333, 0.5, 0.437], ["Si", 0.5, 0.8333, 0.437], ["Si", 0.5, 0.3333, 0.437], ["Si", 0.6667, 0.6667, 0.437], ["Si", 0.8333, 0.0, 0.437], ["Si", 0.6667, 0.1667, 0.437], ["Si", 0.8333, 0.5, 0.437], ["Si", 0.0, 0.8333, 0.437], ["Si", 0.0, 0.3333, 0.437], ["C", 1.0, 0.5, 0.4233], ["C", 0.1667, 0.8333, 0.4233], ["C", 0.0, 0.0, 0.4233], ["C", 0.1667, 0.3333, 0.4233], ["C", 0.3333, 0.6667, 0.4233], ["C", 0.3333, 0.1667, 0.4233], ["C", 0.5, 0.5, 0.4233], ["C", 0.6667, 0.8333, 0.4233], ["C", 0.5, 1.0, 0.4233], ["C", 0.6667, 0.3333, 0.4233], ["C", 0.8333, 0.6667, 0.4233], ["C", 0.8333, 0.1667, 0.4233], ["Si", 1.0, 0.5, 0.3816], ["Si", 0.1667, 0.8333, 0.3816], ["Si", 0.0, 0.0, 0.3816], ["Si", 0.1667, 0.3333, 0.3816], ["Si", 0.3333, 0.6667, 0.3816], ["Si", 0.3333, 0.1667, 0.3816], ["Si", 0.5, 0.5, 0.3816], ["Si", 0.6667, 0.8333, 0.3816], ["Si", 0.5, 1.0, 0.3816], ["Si", 0.6667, 0.3333, 0.3816], ["Si", 0.8333, 0.6667, 0.3816], ["Si", 0.8333, 0.1667, 0.3816], ["C", 0.1667, 0.6667, 0.3677], ["C", 0.3333, 0.0, 0.3677], ["C", 0.1667, 0.1667, 0.3677], ["C", 0.3333, 0.5, 0.3677], ["C", 0.5, 0.8333, 0.3677], ["C", 0.5, 0.3333, 0.3677], ["C", 0.6667, 0.6667, 0.3677], ["C", 0.8333, 0.0, 0.3677], ["C", 0.6667, 0.1667, 0.3677], ["C", 0.8333, 0.5, 0.3677], ["C", 0.0, 0.8333, 0.3677], ["C", 0.0, 0.3333, 0.3677], ["H", 0.1667, 0.6667, 0.3441], ["H", 0.3333, 0.0, 0.3441], ["H", 0.1667, 0.1667, 0.3441], ["H", 0.3333, 0.5, 0.3441], ["H", 0.5, 0.8333, 0.3441], ["H", 0.5, 0.3333, 0.3441], ["H", 0.6667, 0.6667, 0.3441], ["H", 0.8333, 0.0, 0.3441], ["H", 0.6667, 0.1667, 0.3441], ["H", 0.8333, 0.5, 0.3441], ["H", 0.0, 0.8333, 0.3441], ["H", 0.0, 0.3333, 0.3441], ["Si", 0.9983, 0.4991, 0.9997], ["Si", 0.1624, 0.8317, 0.9991], ["Si", 0.9975, 0.0007, 0.0007], ["Si", 0.1657, 0.3303, 0.9989], ["Si", 0.3308, 0.6661, 0.9975], ["Si", 0.3322, 0.1656, 0.9997], ["Si", 0.4993, 0.502, 0.0], ["Si", 0.6656, 0.8346, 0.0], ["Si", 0.4971, 0.9969, 0.9994], ["Si", 0.6642, 0.3332, 0.0015], ["Si", 0.833, 0.6661, 0.0031], ["Si", 0.832, 0.1662, 0.0004], ["C", 0.1639, 0.6664, 0.013], ["C", 0.3315, 0.9979, 0.0128], ["C", 0.166, 0.1652, 0.0136], ["C", 0.3311, 0.4989, 0.0127], ["C", 0.4985, 0.8329, 0.0133], ["C", 0.4981, 0.3332, 0.0137], ["C", 0.6659, 0.6681, 0.0142], ["C", 0.8322, 0.0012, 0.014], ["C", 0.6643, 0.1654, 0.0133], ["C", 0.8313, 0.4976, 0.0147], ["C", 0.9993, 0.8349, 0.0142], ["C", 0.9993, 0.3323, 0.0132], ["Si", 0.1663, 0.6667, 0.0548], ["Si", 0.3329, 0.999, 0.055], ["Si", 0.1668, 0.1665, 0.0553], ["Si", 0.3326, 0.4997, 0.0547], ["Si", 0.4994, 0.8331, 0.0549], ["Si", 0.4994, 0.3333, 0.0554], ["Si", 0.666, 0.6671, 0.0556], ["Si", 0.8332, 0.0004, 0.0556], ["Si", 0.6661, 0.1661, 0.0554], ["Si", 0.833, 0.4992, 0.0559], ["Si", 0.0004, 0.834, 0.0557], ["Si", 0.0002, 0.3332, 0.0551], ["C", 0.1667, 0.5, 0.0692], ["C", 0.3333, 0.8333, 0.0692], ["C", 0.1667, 1.0, 0.0692], ["C", 0.3333, 0.3333, 0.0692], ["C", 0.5, 0.6667, 0.0692], ["C", 0.5, 0.1667, 0.0692], ["C", 0.6667, 0.5, 0.0692], ["C", 0.8333, 0.8333, 0.0692], ["C", 0.6667, 1.0, 0.0692], ["C", 0.8333, 0.3333, 0.0692], ["C", 0.0, 0.6667, 0.0692], ["C", 0.0, 0.1667, 0.0692], ["Si", 0.1667, 0.5, 0.1109], ["Si", 0.3333, 0.8333, 0.1109], ["Si", 0.1667, 1.0, 0.1109], ["Si", 0.3333, 0.3333, 0.1109], ["Si", 0.5, 0.6667, 0.1109], ["Si", 0.5, 0.1667, 0.1109], ["Si", 0.6667, 0.5, 0.1109], ["Si", 0.8333, 0.8333, 0.1109], ["Si", 0.6667, 1.0, 0.1109], ["Si", 0.8333, 0.3333, 0.1109], ["Si", 0.0, 0.6667, 0.1109], ["Si", 0.0, 0.1667, 0.1109], ["C", 0.1667, 0.6667, 0.1247], ["C", 0.3333, 0.0, 0.1247], ["C", 0.1667, 0.1667, 0.1247], ["C", 0.3333, 0.5, 0.1247], ["C", 0.5, 0.8333, 0.1247], ["C", 0.5, 0.3333, 0.1247], ["C", 0.6667, 0.6667, 0.1247], ["C", 0.8333, 0.0, 0.1247], ["C", 0.6667, 0.1667, 0.1247], ["C", 0.8333, 0.5, 0.1247], ["C", 0.0, 0.8333, 0.1247], ["C", 0.0, 0.3333, 0.1247], ["Si", 0.1667, 0.6667, 0.1663], ["Si", 0.3333, 0.0, 0.1663], ["Si", 0.1667, 0.1667, 0.1663], ["Si", 0.3333, 0.5, 0.1663], ["Si", 0.5, 0.8333, 0.1663], ["Si", 0.5, 0.3333, 0.1663], ["Si", 0.6667, 0.6667, 0.1663], ["Si", 0.8333, 0.0, 0.1663], ["Si", 0.6667, 0.1667, 0.1663], ["Si", 0.8333, 0.5, 0.1663], ["Si", 0.0, 0.8333, 0.1663], ["Si", 0.0, 0.3333, 0.1663], ["C", 1.0, 0.5, 0.18], ["C", 0.1667, 0.8333, 0.18], ["C", 0.0, 0.0, 0.18], ["C", 0.1667, 0.3333, 0.18], ["C", 0.3333, 0.6667, 0.18], ["C", 0.3333, 0.1667, 0.18], ["C", 0.5, 0.5, 0.18], ["C", 0.6667, 0.8333, 0.18], ["C", 0.5, 1.0, 0.18], ["C", 0.6667, 0.3333, 0.18], ["C", 0.8333, 0.6667, 0.18], ["C", 0.8333, 0.1667, 0.18], ["Si", 1.0, 0.5, 0.2217], ["Si", 0.1667, 0.8333, 0.2217], ["Si", 0.0, 0.0, 0.2217], ["Si", 0.1667, 0.3333, 0.2217], ["Si", 0.3333, 0.6667, 0.2217], ["Si", 0.3333, 0.1667, 0.2217], ["Si", 0.5, 0.5, 0.2217], ["Si", 0.6667, 0.8333, 0.2217], ["Si", 0.5, 1.0, 0.2217], ["Si", 0.6667, 0.3333, 0.2217], ["Si", 0.8333, 0.6667, 0.2217], ["Si", 0.8333, 0.1667, 0.2217], ["C", 0.1667, 0.6667, 0.2356], ["C", 0.3333, 0.0, 0.2356], ["C", 0.1667, 0.1667, 0.2356], ["C", 0.3333, 0.5, 0.2356], ["C", 0.5, 0.8333, 0.2356], ["C", 0.5, 0.3333, 0.2356], ["C", 0.6667, 0.6667, 0.2356], ["C", 0.8333, 0.0, 0.2356], ["C", 0.6667, 0.1667, 0.2356], ["C", 0.8333, 0.5, 0.2356], ["C", 0.0, 0.8333, 0.2356], ["C", 0.0, 0.3333, 0.2356], ["H", 0.1667, 0.6667, 0.2592], ["H", 0.3333, 0.0, 0.2592], ["H", 0.1667, 0.1667, 0.2592], ["H", 0.3333, 0.5, 0.2592], ["H", 0.5, 0.8333, 0.2592], ["H", 0.5, 0.3333, 0.2592], ["H", 0.6667, 0.6667, 0.2592], ["H", 0.8333, 0.0, 0.2592], ["H", 0.6667, 0.1667, 0.2592], ["H", 0.8333, 0.5, 0.2592], ["H", 0.0, 0.8333, 0.2592], ["H", 0.0, 0.3333, 0.2592], ["Sr", 0.2544, 0.7626, 0.7502], ["Sn", 0.5004, 0.7201, 0.8713], ["O", 0.6859, 0.3294, 0.6383], ["O", 0.8431, 0.0402, 0.9075], ["O", 0.6752, 0.8446, 0.9642], ["O", 0.1858, 0.3818, 0.7102], ["O", 0.0738, 0.011, 0.9126], ["O", 0.3371, 0.6762, 0.6406], ["Sr", 0.8474, 0.337, 0.675], ["O", 0.446, 0.4028, 0.8103], ["O", 0.8554, 0.8191, 0.8569], ["Sn", 0.204, 0.0599, 0.8771], ["O", 0.3509, 0.7718, 0.8016], ["Sr", 0.8064, 0.9441, 0.7418], ["O", 0.0017, 0.3279, 0.9153], ["O", 0.0699, 0.717, 0.7978], ["Sn", 0.8974, 0.5357, 0.8155], ["O", 0.9966, 0.8884, 0.757], ["O", 0.3494, 0.7874, 0.8653], ["O", 0.5172, 0.3529, 0.9149], ["O", 0.335, 0.164, 0.9636], ["O", 0.7898, 0.618, 0.7933], ["Sn", 0.0598, 0.2631, 0.7447], ["Sr", 0.2873, 0.5008, 0.8071], ["O", 0.8073, 0.4888, 0.9151], ["O", 0.6012, 0.0798, 0.8018], ["O", 0.5036, 0.0057, 0.9618], ["Sn", 0.8366, 0.1943, 0.7989], ["O", 0.1602, 0.8241, 0.6402], ["O", 0.6165, 0.1116, 0.6921], ["Sn", 0.8498, 0.0023, 0.8634], ["O", 0.8414, 0.6634, 0.9669], ["O", 0.8097, 0.3632, 0.7912], ["O", 0.5966, 0.5931, 0.8797], ["O", 0.0229, 0.0951, 0.7171], ["O", 0.1035, 0.8441, 0.7028], ["O", 0.4793, 0.5229, 0.6997], ["O", 0.1613, 0.3155, 0.9632], ["Sr", 0.2631, 0.7578, 0.9229], ["Sr", 0.5909, 0.1486, 0.7439], ["Sn", 0.2346, 0.543, 0.6735], ["O", 0.8547, 0.6669, 0.6371], ["O", 0.7968, 0.5042, 0.8532], ["Sr", 0.1252, 0.1553, 0.6676], ["O", 0.6569, 0.8408, 0.6373], ["Sn", 0.6687, 0.9809, 0.9361], ["O", 0.6722, 0.6856, 0.7461], ["O", 0.3326, 0.1587, 0.6412], ["O", 0.544, 0.3731, 0.753], ["O", 0.5263, 0.8374, 0.908], ["Sn", 0.509, 0.7001, 0.7248], ["Sr", 0.8743, 0.638, 0.7403], ["O", 0.8264, 0.1495, 0.6413], ["Sr", 0.3396, 0.9763, 0.6748], ["Sn", 0.6687, 0.5273, 0.9397], ["O", 0.2081, 0.9429, 0.8404], ["Sn", 0.8477, 0.3451, 0.9364], ["O", 0.3299, 0.6738, 0.9629], ["O", 0.2275, 0.2672, 0.8976], ["O", 0.325, 0.1844, 0.705], ["O", 0.5079, 0.5063, 0.6391], ["Sn", 0.5734, 0.8767, 0.7988], ["O", 0.7815, 0.7276, 0.9189], ["O", 0.3863, 0.5345, 0.7563], ["Sn", 0.4256, 0.3925, 0.8785], ["O", 0.338, 0.5159, 0.863], ["Sr", 0.9683, 0.8847, 0.8082], ["O", 0.3528, 0.7098, 0.7032], ["Sr", 0.377, 0.1671, 0.7999], ["O", 0.8251, 0.1635, 0.9629], ["O", 0.6633, 0.8638, 0.697], ["O", 0.8446, 0.1794, 0.8447], ["O", 0.0625, 0.1016, 0.852], ["O", 0.9907, 0.9982, 0.9639], ["Sn", 0.0018, 0.6731, 0.6664], ["O", 0.3238, 0.0091, 0.7528], ["O", 0.9863, 0.4931, 0.9639], ["O", 0.1491, 0.8353, 0.9625], ["O", 0.1724, 0.3698, 0.6432], ["O", 0.3943, 0.2166, 0.8572], ["Sr", 0.5283, 0.3444, 0.6695], ["O", 0.6634, 0.335, 0.9636], ["Sn", 0.3749, 0.3663, 0.7301], ["Sr", 0.5537, 0.0805, 0.8652], ["O", 0.8009, 0.9877, 0.7958], ["O", 0.9711, 0.9688, 0.6394], ["O", 0.5116, 0.5097, 0.9642], ["O", 0.5352, 0.8651, 0.7537], ["O", 0.0546, 0.3077, 0.7885], ["Sn", 0.0626, 0.1822, 0.9306], ["O", 0.5007, 0.991, 0.6381], ["O", 0.8167, 0.5556, 0.6909], ["O", 0.8467, 0.1948, 0.7482], ["O", 0.5566, 0.6896, 0.8087], ["O", 0.0771, 0.5445, 0.8372], ["Sn", 0.9866, 0.8314, 0.9385], ["O", 0.6367, 0.9019, 0.85], ["O", 0.0753, 0.5624, 0.6927], ["O", 0.3516, 0.0301, 0.9037], ["O", 0.039, 0.7567, 0.9003], ["Sn", 0.8346, 0.6551, 0.882], ["Sr", 0.6981, 0.691, 0.6681], ["Sn", 0.5837, 0.5481, 0.7825], ["O", 0.6605, 0.165, 0.9172], ["Sn", 0.6522, 0.9873, 0.6635], ["O", 0.0039, 0.5134, 0.639], ["Sr", 0.0749, 0.3556, 0.8667], ["Sn", 0.2142, 0.7601, 0.8326], ["O", 0.2207, 0.2171, 0.7585], ["Sn", 0.4761, 0.1631, 0.936], ["Sn", 0.1609, 0.0191, 0.7319]]}, "definitions": "The barrier for holes is the channel's valence edge less the insulator's, and that for electrons is the insulator's conduction edge less the channel's. By our own rule, the glass's valence edge passes over one filled level for every 20 anions, which in oxides usually puts it 0.2 to 0.7 eV under the highest, and with nitrogen can put it further. Its conduction edge passes over up to as many empty levels that are spread over fewer than ten atoms.", "run_times": ["r²SCAN and HSE06 on the channel's crystal (8 atoms): 8 s on 16 vCPUs (Intel Xeon).", "melt, quench and vibrations of the glass with PET-MAD, 6 runs (104 atoms): 1,438 to 1,972 s each on 4 vCPUs (AMD EPYC).", "r²SCAN relaxation of the glass in the DFT code, 6 runs (104 atoms): 246 to 661 s each on 16 vCPUs (Intel Xeon).", "levels of the glass in the DFT code, once with HSE06 and twice with dielectric-dependent PBE0, 6 runs (104 atoms): 489 to 994 s each on 16 vCPUs (Intel Xeon).", "melt and quench of the insulator on the channel with PET-MAD, 10 runs (279 atoms): 1,018 to 1,504 s each on 16 vCPUs (AMD EPYC).", "r²SCAN relaxation of the stack in the DFT code, 10 runs (375 atoms): 306 to 969 s each on 16 vCPUs (Intel Xeon)."]}